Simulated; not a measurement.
{"formula": "Sc6CuSb2", "space_group": "P-62m", "property": "magnetic ground state among collinear orders", "method": {"name": "r²SCAN", "program": "dft", "known_error": "On metals with no moment on V to Ni or in an f shell in our tests, it told rightly whether a magnet has a net moment or is an antiferromagnet in 4 of 7, gave moments to 7 of 18 that have no magnetic order, and made weak magnets' moments several times too large. Its competing phases and elements may have used any of our builds. Put on one zero, their energies agreed within 0.13 meV per atom in nine of ten, but about one magnetic run in fifty ended in another state."}, "notes": ["The moments are spins alone, and a site's is that within a sphere whose radius is about 0.4 of its atom's shortest bond.", "A label such as Sc1 counts that element's sites, in the structure's order.", "The values with spin–orbit coupling rest on a further run, with no atom moved and the spins started along c. All the others leave it out.", "The polarisation is averaged over about 0.1 eV.", "r²SCAN can give a metal moments that are too large, or that the real one lacks, and can choose the wrong order."], "caution": "Some of these results are doubtful; see the notes after them.", "values": {"magnetic_order": "ferromagnetic", "kind_of_order_is_decided_in_this_method": true, "net_moment_μB_per_formula_unit": 5.34, "magnetisation_T": 0.31, "site_moments_μB": {"Sc1": 0.54, "Sc2": 0.41, "Cu": 0.1, "Sb": -0.04}, "spin_polarisation_at_fermi_level_percent": 34, "with_spin_orbit": {"sizes_of_spin_moments_μB": {"Sc": {"from": 0.41, "to": 0.54}}, "net_spin_moment_μB_per_formula_unit": 5.34}, "without_it_on_the_same_k_points": {"sizes_of_spin_moments_μB": {"Sc": {"from": 0.41, "to": 0.54}}, "net_spin_moment_μB_per_formula_unit": 5.34}, "list_of_orders": [{"order": "parallel spins", "energy_meV_per_magnetic_atom": 0}, {"order": "spins opposed in none of the Sc2–Sc2 pairs at 3.95 Å and 2/3 at 5.17 Å (0.3 μB on only 2/3 of the Sc)", "energy_meV_per_magnetic_atom": 21}, {"order": "spins opposed in all of the Sc2–Sc2 pairs at 3.95 Å and none at 5.17 Å (0.3 μB on only half of the Sc)", "energy_meV_per_magnetic_atom": 36}, {"order": "no moments", "energy_meV_per_magnetic_atom": 53}]}, "structure": {"cell": {"a": 7.668, "c": 3.951}, "sites": [["Sc", "3f", 0.4022, 0, 0], ["Sc", "3g", 0.7616, 0, 0.5], ["Cu", "1a", 0, 0, 0], ["Sb", "2d", "1/3", "2/3", 0.5]], "relaxed_in": "r²SCAN", "starting_structure": "a calculated one from the Alexandria database"}, "ground_state": {"method": "r²SCAN", "program": "dft", "energy_above_hull_meV_per_atom": 22}, "notes_on_the_results": {"notes": ["By their coarse meshes of k-points, the list's energies can be several meV off.", "This is the lowest state found from ten collinear starts. The list's distances and energies, per Sc, are from rougher runs with fewer k-points, on the structure relaxed from parallel spins. With the two compared states relaxed and with the full k-points, the best other state lies 15.7 meV per Sc higher."]}}